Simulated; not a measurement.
{"material": "amorphous Ta₈₈Sc₁₂ oxide", "nominal_atomic_percent": {"O": 70.41, "Sc": 3.55, "Ta": 26.04}, "how_its_cells_were_made": "The learned potential PET-MAD-S 1.6 cooled 6 melts of about 101 atoms (starting temperature 4100 to 4400 K) at 90 to 97 K/ps, with its pressure corrected to DFT's, to 45% of their starting temperature, and then to 300 K in a few ps. VASP, in r²SCAN+rVV10 without spin, then relaxed each glass's atoms and volume at 0 K. Springs kept the hot anions from pairing. So fast a quench leaves more disorder than a real glass has, and the composition may really crystallise or unmix.", "cell": "Number 3 of 6. One cell's values scatter about the glass's.", "atoms_in_the_cell": {"O": 71, "Sc": 4, "Ta": 26}, "structure": {"method": "A learned potential's quench, last relaxed in r²SCAN+rVV10 by our DFT code.", "cubic_cell_side_angstrom": 11.274, "positions_angstrom": {"O": [[1.9, 3.01, 7.6], [4.67, 9.45, 9.36], [5.07, 7.73, 2.66], [0.81, 3.33, 2.66], [10.36, 6.57, 3.57], [3.42, 1.63, 2.5], [4.35, 5.04, 6.92], [4.64, 10.5, 7.13], [9.26, 7.12, 6.71], [3.62, 10.16, 2.2], [0.35, 7.59, 5.65], [1.67, 9.7, 4.31], [0.66, 6.61, 1.3], [4.78, 6.98, 8.85], [8.54, 0.28, 4.13], [1.8, 9.68, 9.73], [11.24, 9.07, 0.64], [4.95, 7.26, 5.61], [7.12, 9.57, 9.8], [10.97, 2.22, 8.73], [6.15, 0.06, 1.81], [3.15, 0.52, 5.08], [6.92, 2.8, 2.35], [2.33, 4.78, 0.95], [0.81, 7.25, 9.94], [8.16, 1.19, 10.54], [3.24, 5.63, 3.49], [2.76, 0.76, 8.78], [6.18, 5.22, 3.79], [8.75, 4.97, 5.15], [9.09, 7.46, 1.18], [2.14, 9.62, 7.06], [4.56, 3.69, 1.52], [9.4, 3.0, 3.41], [5.74, 1.55, 0.05], [0.19, 1.93, 5.08], [10.29, 5.39, 10.7], [4.65, 2.05, 6.7], [0.75, 1.15, 10.92], [0.76, 3.98, 9.96], [5.47, 3.94, 10.1], [0.97, 0.54, 2.78], [9.62, 4.3, 7.88], [2.76, 5.55, 9.93], [8.17, 5.12, 1.95], [7.04, 5.4, 7.31], [10.23, 9.34, 3.15], [8.12, 3.92, 10.24], [7.01, 2.75, 8.03], [8.46, 10.57, 0.72], [7.09, 6.89, 10.37], [9.98, 0.75, 1.93], [5.21, 10.15, 4.38], [7.02, 3.19, 5.18], [8.42, 10.23, 7.65], [5.72, 9.3, 0.53], [10.86, 8.99, 7.88], [6.77, 0.18, 6.43], [6.76, 8.27, 7.56], [3.07, 2.91, 10.45], [10.56, 10.58, 5.8], [7.38, 9.27, 2.91], [10.32, 10.72, 9.94], [5.48, 1.47, 3.95], [0.2, 4.79, 5.86], [6.22, 0.5, 9.23], [4.69, 6.49, 0.21], [10.05, 2.65, 11.26], [9.22, 2.24, 6.48], [9.5, 8.01, 9.75], [2.97, 3.43, 4.82]], "Sc": [[2.75, 3.76, 2.76], [11.17, 3.0, 6.75], [8.85, 0.33, 6.1], [8.43, 5.86, 0.15]], "Ta": [[1.07, 5.69, 10.93], [10.34, 6.14, 5.39], [3.93, 4.65, 11.09], [6.38, 10.25, 8.02], [5.54, 7.81, 10.47], [5.62, 6.56, 7.26], [9.06, 8.44, 8.02], [2.57, 11.18, 3.39], [7.84, 4.07, 3.43], [10.07, 3.74, 9.67], [0.0, 9.02, 10.04], [10.03, 0.78, 11.26], [3.43, 3.44, 6.55], [5.46, 9.58, 2.61], [7.96, 3.73, 6.64], [8.82, 10.46, 2.71], [5.06, 0.55, 5.48], [10.63, 7.74, 2.03], [11.04, 2.02, 3.31], [1.63, 2.14, 9.6], [3.12, 10.24, 8.53], [5.3, 1.92, 2.01], [4.8, 6.4, 3.92], [6.77, 2.6, 9.86], [6.79, 10.98, 11.1], [0.68, 9.39, 5.89]]}}, "density": {"method": "The volume that VASP's r²SCAN+rVV10 gave after the learned potential's quench.", "known_error": "It was 4% from the measured density (root mean square) in 45 oxide glasses and dense films.", "g_per_cm3": 6.98}, "thermal_conductivity": {"method": "Calculated by the harmonic theory of Allen and Feldman, in r²SCAN+rVV10 without spin, by our plane-wave PAW DFT code. That relaxed the cell's atoms again at its volume, to 0.003 eV/Å, and found its force constants by perturbation theory, at 500 eV and Γ. They were interpolated to 4×4×4 wavevectors, with the long-ranged forces of the Born charges. A mode's diffusivity sums its couplings to the others by the heat flux, and we gave that sum's delta function a Gaussian's standard deviation of 1.1 meV, which is four spacings of the lower half of the modes. The modes have Bose–Einstein statistics, and the structure is frozen at every temperature. Anharmonicity, the long free paths of sound waves, any electrons' heat and a film's interfaces are left out.", "known_error": "It usually reads low, and it failed its check on films. For about 55 bulk oxide glasses at room temperature, it gave a median 0.8 of the measured value, and 0.65 to 1.1 for eight in ten. About a quarter of those were measured as diffusivities, which we multiplied by our own heat capacities. For 19 oxide and nitride films the median was 0.8 too, but that range was 0.5 to 1.6, and it predicted the changes between one laboratory's films no better than assuming none. In–Zn and In–Ga–Zn oxides read 0.45 to 0.75, and no oxide of Hf or Zr could be checked. Other temperatures are nearly unchecked, and the cold values can be much lower still, as Si₃N₄'s was at 100 K.", "at_300_k_w_per_m_k": 0.662, "along_x_y_and_z_at_300_k_w_per_m_k": [0.67, 0.679, 0.637], "by_temperature_w_per_m_k": {"100 K": 0.349, "150 K": 0.467, "200 K": 0.552, "250 K": 0.615, "300 K": 0.662, "400 K": 0.726, "500 K": 0.763, "600 K": 0.787}}, "dielectric_response": {"method": "Perturbation theory in r²SCAN+rVV10 by our DFT code, on a shifted 2×2×2 mesh, with the ions' part from the harmonic modes at Γ. One soft mode can dominate that part in a cell.", "known_error": "These weren't themselves checked against measurements. In 356 oxide cells both constants were a median 2% above those of a method in VASP, whose static constant erred by about 25% against measured oxides. That one was 1.6 to 1.8 times too high for five of nine films with much La or Zr, and only 0.4 to 0.6 of the four highest measured constants, those of Nb₂O₅, SrTa₂O₆, LaLuO₃ and a bismuth borate.", "electronic_dielectric_constant": 4.13, "static_dielectric_constant": 18.5, "mean_born_charges_e": {"O": -2.44, "Sc": 4.17, "Ta": 6.03}}, "run_times": ["r²SCAN+rVV10 relaxation, perturbation theory with a field and Allen–Feldman sums in our DFT code (101 atoms): 653 s on 16 vCPUs (AMD EPYC)."]}